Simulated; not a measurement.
{"formula": "CaZn2Sn2", "space_group": "P4/nmm", "property": "electric field gradients and quadrupole couplings", "method": {"name": "r²SCAN", "program": "dft", "known_error": "In our tests on 74 crystals, 83 quadrupole couplings of various elements lay typically 10% from the measured ones, and within 25% four times in five, though small ones can be far off."}, "notes": ["The gradients are for atoms at rest. Vzz is the tensor's principal value of largest size. A coupling is the size of eQVzz/h, for the isotope's tabulated quadrupole moment Q (Stone, IAEA, INDC(NDS)-0833, 2021). A site's number counts its element's sites in the structure's order.", "Spin–orbit coupling is left out, which can move the gradients at and beside Sn. In our tests it moved some heavy elements' by next to nothing, and Bi's in Bi₂Se₃ by over half.", "The remaining notes are on the crystal's structure and ground state.", "r²SCAN puts grey tin, the reference for Sn, about 0.1 eV per atom too far below white tin, the metal (against the real difference in Mehl et al., arXiv:2010.07168). So a metal's formation energy can be about 0.1 eV too high for each Sn atom, as our fit to measured intermetallics also finds, with a wide scatter. That changes its energy above the hull only where elemental Sn is a competing phase."], "caution": "Some of these results are doubtful; see the notes after them.", "values": {"sites": {"Ca": {"Vzz_1e21_V_per_m2": 0.95, "asymmetry": 0.0, "isotope": "43Ca", "quadrupole_coupling_size_MHz": 0.937, "highest_NQR_line_MHz": 0.201}, "Zn1": {"Vzz_1e21_V_per_m2": -2.58, "asymmetry": 0.0, "Vzz_axis": "along c", "isotope": "67Zn", "quadrupole_coupling_size_MHz": 7.63, "highest_NQR_line_MHz": 2.29}, "Zn2": {"Vzz_1e21_V_per_m2": -3.06, "asymmetry": 0.0, "Vzz_axis": "along c (towards a neighbouring Sn)", "isotope": "67Zn", "quadrupole_coupling_size_MHz": 9.01, "highest_NQR_line_MHz": 2.7}, "Sn1": {"Vzz_1e21_V_per_m2": -14.4, "asymmetry": 0.0}, "Sn2": {"Vzz_1e21_V_per_m2": -0.94, "asymmetry": 0.0}}}, "structure": {"origin_choice": 2, "cell": {"a": 4.543, "c": 11.314}, "sites": [["Ca", "2c", 0.25, 0.25, 0.2415], ["Zn", "2a", 0.75, 0.25, 0], ["Zn", "2c", 0.25, 0.25, 0.6389], ["Sn", "2b", 0.75, 0.25, 0.5], ["Sn", "2c", 0.25, 0.25, 0.8654]], "relaxed_in": "r²SCAN", "starting_structure": "a calculated one from the Alexandria database"}, "ground_state": {"method": "r²SCAN", "program": "dft", "energy_above_hull_meV_per_atom": 60, "magnetic_order": "none"}, "notes_on_the_results": {"notes": ["At Ca, Sn1 and Sn2, a coarser mesh of k-points may change the gradient by up to a quarter, or by 0.04 × 10²¹ V/m² where it is small."]}, "run_times": {"this_property": ["r²SCAN single point with electric field gradients (10 atoms, 1,620 k-points): 42 s on 16 vCPUs (Intel Xeon).", "r²SCAN single point with electric field gradients (10 atoms, 784 k-points): 50 s on 4 vCPUs (Intel Xeon).", "Together these used 15 vCPU-minutes."]}}